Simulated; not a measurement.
{"formula": "Pt5Zn4Ga", "space_group": "P4/mmm", "property": "electric field gradients and quadrupole couplings", "method": {"name": "r²SCAN", "program": "dft", "known_error": "These runs use's own PAW data, which differ from the ground state's."}, "notes": ["The gradients are for atoms at rest. Vzz is the tensor's principal value of largest size. A coupling is the size of eQVzz/h, for the isotope's tabulated quadrupole moment Q (Stone, IAEA, INDC(NDS)-0833, 2021). A site's number counts its element's sites in the structure's order.", "Spin–orbit coupling is left out, which can move the gradients at and beside Pt. In our tests it moved some heavy elements' by next to nothing, and Bi's in Bi₂Se₃ by over half."], "caution": "Some of these results are doubtful; see the notes after them.", "values": {"sites": {"Pt1": {"Vzz_1e21_V_per_m2": 19.7, "asymmetry": 0.0, "Vzz_axis": "along c"}, "Pt2": {"Vzz_1e21_V_per_m2": 19.8, "asymmetry": 0.0, "Vzz_axis": "along c"}, "Pt3": {"Vzz_1e21_V_per_m2": 13.6, "asymmetry": 0.0, "Vzz_axis": "along c"}, "Zn1": {"Vzz_1e21_V_per_m2": -2.35, "asymmetry": 0.0, "isotope": "67Zn", "quadrupole_coupling_size_MHz": 6.92, "highest_NQR_line_MHz": 2.08}, "Zn2": {"Vzz_1e21_V_per_m2": -2.07, "asymmetry": 0.0, "isotope": "67Zn", "quadrupole_coupling_size_MHz": 6.12, "highest_NQR_line_MHz": 1.84}, "Ga": {"Vzz_1e21_V_per_m2": -4.24, "asymmetry": 0.0, "isotope": "69Ga", "quadrupole_coupling_size_MHz": 17.5, "highest_NQR_line_MHz": 8.77}}}, "structure": {"cell": {"a": 2.844, "c": 17.642}, "sites": [["Pt", "1a", 0, 0, 0], ["Pt", "2g", 0, 0, 0.1986], ["Pt", "2g", 0, 0, 0.4017], ["Zn", "2h", 0.5, 0.5, 0.099], ["Zn", "2h", 0.5, 0.5, 0.2968], ["Ga", "1d", 0.5, 0.5, 0.5]], "relaxed_in": "r²SCAN", "starting_structure": "a calculated one from the Alexandria database"}, "ground_state": {"method": "r²SCAN", "program": "dft", "energy_above_hull_meV_per_atom": 27, "magnetic_order": "none"}, "notes_on_the_results": {"notes": ["By Löwdin's projections in the DFT code, Pt1's d orbitals hold 9.31 electrons, and dxy + dx²−y² − (dxz + dyz)/2 − dz² is −0.07, with z along the axis of Vzz; Pt2's d orbitals hold 9.31 electrons, and dxy + dx²−y² − (dxz + dyz)/2 − dz² is −0.07, with z along the axis of Vzz; Pt3's d orbitals hold 9.14 electrons, and dxy + dx²−y² − (dxz + dyz)/2 − dz² is −0.07, with z along the axis of Vzz. These counts move charge from anions to cations, so they compare only between sites with like neighbours, and to about 0.03 electron. A positive imbalance makes Vzz more positive, but uneven p orbitals, which aren't counted, often outweigh it.", "The gradient at Pt1, Pt2 and Pt3 is what is left of large parts that cancel.", "At Zn1, Zn2 and Ga, a coarser mesh of k-points may change the gradient by up to a quarter, or by 0.04 × 10²¹ V/m² where it is small.", "We haven't compared a gradient at Pt1, Pt2 and Pt3 with measurement, so the known error doesn't cover it."]}, "run_times": {"this_property": ["r²SCAN single point with electric field gradients (10 atoms, 2,700 k-points): 2.3 min on 4 vCPUs (Intel Xeon).", "r²SCAN single point with electric field gradients on a coarser k-mesh as a check (10 atoms, 1,296 k-points): 64 s on 4 vCPUs (Intel Xeon).", "r²SCAN single point (10 atoms, 576 k-points): 27 s on 4 vCPUs (AMD EPYC).", "Together these used 15 vCPU-minutes."]}}